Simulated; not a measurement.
{"formula": "Ba2Pd6SiP", "space_group": "R-3m", "property": "orbital make-up of the electronic states", "method": {"name": "r²SCAN, with Löwdin's projections of the states", "program": "our DFT code", "known_error": "In our tests on 61 crystals, our DFT code and VASP agreed within 0.05 eV on a centre and 1 point on a share nine times in ten, but another choice of orbitals often changes a share by 10 to 60% of itself, and typically moves a centre by 0.1 eV, or by 0.3 for an early metal's d and 0.7 for a metal's p."}, "notes": ["Our DFT code projects the states on free atoms' orbitals, made orthogonal by Löwdin's method, and our own script averages over energy, so counts and shares are approximate.", "A shell's centre is the mean energy of the middle 80% of its filled states, over all its element's atoms, and its marks are the means around their 10% and 90% points. Its count includes its share of the bonds, so a formally empty shell has one too.", "Energies are from the Fermi level, and states are counted down to −12 eV, or −17 for Ba 5p, Si 3p and P 3p. A shell may have gaps between its marks, so its centre is a mean and needn't be a level. Weight in a distant band can pull a mark far out, and the centre too.", "Densities of states are of both spins, and are converged to about 5%, except beside narrow peaks and in dips. Those at the Fermi level are averaged over about 0.1 eV, so beside a steep edge they take in its tail.", "The rest of the states lies in shells that aren't named, such as most elements' outer s, or in no orbital, as between the atoms. Most metals' empty p shells aren't projected on, so their neighbours' counts and shares take in part of that weight.", "The empty d shell of Ba is projected on for the shares, and not for the counts.", "The d shell of Ba is wide enough to take in part of the neighbours' states, so its weight at the Fermi level can be too high.", "These states are calculated without spin–orbit coupling, which would split Ba 5p."], "values": {"filled_shells": {"Ba 5p": {"electrons_per_atom": 6.0, "centre_eV": -13.73, "lower_mark_eV": -13.9, "upper_mark_eV": -13.0}, "Pd 4d": {"electrons_per_atom": 9.4, "centre_eV": -3.14, "lower_mark_eV": -4.9, "upper_mark_eV": -1.8}, "Si 3p": {"electrons_per_atom": 3.0, "centre_eV": -3.48, "lower_mark_eV": -5.9, "upper_mark_eV": -0.7}, "P 3p": {"electrons_per_atom": 3.9, "centre_eV": -4.29, "lower_mark_eV": -6.5, "upper_mark_eV": -0.9}}, "states_at_the_fermi_level_per_eV_per_atom": 0.42, "mean_states_per_eV_per_atom_in_ranges_from_the_fermi_level": {"−1.5 to 0 eV": 0.36, "−0.3 to 0 eV": 0.26, "0 to 0.3 eV": 0.5, "0 to 1.5 eV": 0.39}, "shares_at_the_fermi_level_percent": {"Pd 4d": 37, "Si 3p": 22, "Ba 5d": 16, "P 3p": 5, "the rest": 20}, "states_at_the_fermi_level_per_eV_per_atom_of_its_element": {"Ba 5d": 0.33, "Pd 4d": 0.26, "Si 3p": 0.91, "P 3p": 0.23}}, "structure": {"cell": {"a": 6.565, "c": 16.536}, "sites": [["Ba", "6c", 0, 0, 0.2857], ["Pd", "18h", 0.1398, 0.8602, 0.1117], ["Si", "3a", 0, 0, 0], ["P", "3b", 0, 0, 0.5]], "relaxed_in": "r²SCAN", "starting_structure": "a calculated one from the Alexandria database"}, "ground_state": {"method": "r²SCAN", "program": "our DFT code", "energy_above_hull_meV_per_atom": 0, "magnetic_order": "none"}, "notes_on_the_results": {"notes": ["Within 1.5 eV of the Fermi level the density of states, per eV and atom and averaged over about 0.1 eV, is highest (0.71) at −0.65 eV. It stays above half of that from −0.93 to −0.53 eV. Within 1.5 eV of the Fermi level it is lowest (0.091) at −0.40 eV."]}, "run_times": {"this_property": ["Our DFT code, r²SCAN single point with density of states, 2 runs (10 atoms, 7×7×7 k-mesh, 12×12×12 k-mesh for the density of states): 21 to 26 s each on 16 vCPUs (AMD EPYC).", "Of these, the runs added for the analysis of the shells (methods run: r²SCAN) used 5.6 vCPU-minutes.", "Of these, the runs added for the analysis of the Fermi level (methods run: r²SCAN) used 6.9 vCPU-minutes.", "A calculation may also rest on runs that weren't added for it."]}}